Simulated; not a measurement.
{"formula": "Sr2Ru2Ga3", "space_group": "C2/m", "property": "Bader charges", "method": {"name": "r²SCAN, with Bader's analysis of the density", "program": "our DFT code", "known_error": "In our tests on over 100 crystals, our DFT code's and VASP's mean charges of an element differed by 0.01 e in the median, and by about 0.3 e at most, in perchlorates, where our DFT code's match a calculation with all the electrons."}, "notes": ["Sites are numbered by element in the order of the structure's list, and are given only where an element's atoms differ by 0.05 e or more.", "A Bader charge is not an oxidation state: in a salt it's usually smaller, and in an alloy it also counts how the atoms share the space.", "Our own script averages the atoms' charges, and gives any maximum of the density on a bond between two like atoms of a non-metal or metalloid to those atoms.", "Electrons between the atoms, as in an electride, count as an atom's unless the density has a maximum there."], "values": {"mean_charges_e": {"Sr": 1.29, "Ru": -1.06, "Ga": -0.16}, "charges_of_unlike_sites_e": {"Ga1": -0.07, "Ga2": -0.2}, "mean_basin_volumes_Å3": {"Sr": 20.1, "Ru": 24.7, "Ga": 20.3}}, "structure": {"cell": {"a": 11.188, "b": 3.962, "c": 7.748, "beta": 118.67}, "sites": [["Sr", "4i", 0.3616, 0, 0.2383], ["Ru", "4i", 0.3785, 0, 0.794], ["Ga", "2a", 0, 0, 0], ["Ga", "4i", 0.1625, 0, 0.4401]], "relaxed_in": "r²SCAN", "starting_structure": "a calculated one from the Alexandria database"}, "ground_state": {"method": "r²SCAN", "program": "our DFT code", "energy_above_hull_meV_per_atom": 71, "magnetic_order": "none"}, "run_times": {"this_property": ["Our DFT code, r²SCAN single point with Bader charges (7 atoms, 675 k-points, spin-polarised): 1.7 min on 16 vCPUs (Intel Xeon)."]}}